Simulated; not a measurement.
{"material": "amorphous B₀.₇Sc₀.₃O₀.₉₁N₀.₃₉ on GaN", "family": "amorphous insulators on GaN and silicon carbide", "design": {"channel": "GaN", "host": "B", "guest": "Sc", "share": 0.3, "nitrogen": 0.3}, "what": "one periodic stack of amorphous B₀.₇Sc₀.₃O₀.₉₁N₀.₃₉ and GaN(0001), with two interfaces", "formula": "Ga120Sc18B42H18N146O60", "method": "Quenched from the melt with the learned potential PET-MAD, and partly relaxed in r²SCAN with the channel's inner planes held. The barriers use this stack's line-up, HSE06 edges for the channel, and dielectric-dependent PBE0 edges for the vibrating glass. The channel is two mirrored halves, whose backs are capped with hydrogen and face each other across a gap.", "check_against_measurements": {"summary": "Barriers for holes were compared with 18 photoemission values from three groups, mostly of simple oxides on GaN. A change of insulator within one group's values was 0.63 eV off, against 1.03 eV for predicting no change, but among the metal oxides alone it was hardly better than predicting no change. Barriers for electrons failed the same check (1.6 eV off, no better than no change), and oxynitrides, the interface's own dipole and the other properties are unchecked.", "properties": {"barrier for holes": {"bar": "missed, with an error in a change of 0.63 eV, where 0.5 was allowed and predicting no change gives 1.03", "least_change_taken_as_resolved": "0.65 eV"}}, "failed": {"barrier for electrons": "an error in a change of 1.63 eV, against a bar of 0.50 and 1.60 for predicting no change"}}, "known_limit": "Against 12 measured cases on GaN and SiC, ten of this method's conduction edges were within about 0.8 eV, as often high as low. MgO's was about 3 eV too low, and that of an oxide of Al and Ti 1.5 eV too high. So a change in the barrier for electrons between insulators was no better than predicting none.", "caveats": ["By our own rule, a cell is partly crystallised if its cations' strongest Bragg peak is over half a perfect crystal's. Glassy ones have 0.15 to 0.4 of it, and some lie between.", "The hybrid's gaps of these glasses can miss those of real films by about 2 eV either way. Silica's is 9.9 eV against a measured 8.9 (Afanas'ev and Stesmans, 2000), and MgO's barriers on GaN are 2.3 eV for holes and 0.1 for electrons, against a measured 1.2 and 2.8 (Supardan and colleagues, 2019)."], "quench_ps": 14.1, "partly_crystallised": false, "strongest_bragg_peak_of_the_cations": 0.12, "barriers_ev": {"electrons": 2.625, "holes": 0.404}, "r2scan_gap_at_one_k_point_ev": 1.778, "largest_force_left_ev_angstrom": 0.585, "structure_from_learned_potential": {"lattice_angstrom": [[9.567, 5.524, 0.0], [-9.567, 5.524, 0.0], [0.0, 0.0, 47.006]], "sites_fractional": [["Ga", 0.0086, 0.5034, 0.5966], ["Ga", 0.1699, 0.8366, 0.6015], ["Ga", 0.0054, 0.9963, 0.591], ["Ga", 0.1628, 0.3313, 0.599], ["Ga", 0.3313, 0.6795, 0.5954], ["Ga", 0.3372, 0.1619, 0.5955], ["Ga", 0.5075, 0.507, 0.6002], ["Ga", 0.6696, 0.8326, 0.5925], ["Ga", 0.5047, 0.0002, 0.5976], ["Ga", 0.6784, 0.333, 0.5987], ["Ga", 0.839, 0.6643, 0.5951], ["Ga", 0.8346, 0.1668, 0.5964], ["N", 0.1634, 0.6721, 0.5816], ["N", 0.3345, 0.9951, 0.5833], ["N", 0.1713, 0.1688, 0.584], ["N", 0.334, 0.5032, 0.5867], ["N", 0.5037, 0.8351, 0.5817], ["N", 0.5056, 0.3358, 0.5863], ["N", 0.6719, 0.6649, 0.5823], ["N", 0.84, 0.0024, 0.5828], ["N", 0.6685, 0.1651, 0.5826], ["N", 0.838, 0.4982, 0.5832], ["N", 0.002, 0.8304, 0.5816], ["N", 0.0014, 0.3327, 0.5828], ["Ga", 0.1655, 0.6678, 0.5412], ["Ga", 0.3326, 0.9973, 0.542], ["Ga", 0.1685, 0.1687, 0.5412], ["Ga", 0.3337, 0.5007, 0.5431], ["Ga", 0.4992, 0.8337, 0.5408], ["Ga", 0.5019, 0.3346, 0.5429], ["Ga", 0.6672, 0.6652, 0.5411], ["Ga", 0.8338, 0.0013, 0.5406], ["Ga", 0.6663, 0.1664, 0.5416], ["Ga", 0.8341, 0.4991, 0.5417], ["Ga", 0.0008, 0.8312, 0.5406], ["Ga", 0.0002, 0.3338, 0.5417], ["N", 0.0, 0.5, 0.528], ["N", 0.1667, 0.8333, 0.528], ["N", 0.0, 0.0, 0.528], ["N", 0.1667, 0.3333, 0.528], ["N", 0.3333, 0.6667, 0.528], ["N", 0.3333, 0.1667, 0.528], ["N", 0.5, 0.5, 0.528], ["N", 0.6667, 0.8333, 0.528], ["N", 0.5, 0.0, 0.528], ["N", 0.6667, 0.3333, 0.528], ["N", 0.8333, 0.6667, 0.528], ["N", 0.8333, 0.1667, 0.528], ["Ga", 0.0, 0.5, 0.4864], ["Ga", 0.1667, 0.8333, 0.4864], ["Ga", 0.0, 0.0, 0.4864], ["Ga", 0.1667, 0.3333, 0.4864], ["Ga", 0.3333, 0.6667, 0.4864], ["Ga", 0.3333, 0.1667, 0.4864], ["Ga", 0.5, 0.5, 0.4864], ["Ga", 0.6667, 0.8333, 0.4864], ["Ga", 0.5, 0.0, 0.4864], ["Ga", 0.6667, 0.3333, 0.4864], ["Ga", 0.8333, 0.6667, 0.4864], ["Ga", 0.8333, 0.1667, 0.4864], ["N", 0.1667, 0.6667, 0.4728], ["N", 0.3333, 1.0, 0.4728], ["N", 0.1667, 0.1667, 0.4728], ["N", 0.3333, 0.5, 0.4728], ["N", 0.5, 0.8333, 0.4728], ["N", 0.5, 0.3333, 0.4728], ["N", 0.6667, 0.6667, 0.4728], ["N", 0.8333, 1.0, 0.4728], ["N", 0.6667, 0.1667, 0.4728], ["N", 0.8333, 0.5, 0.4728], ["N", 0.0, 0.8333, 0.4728], ["N", 1.0, 0.3333, 0.4728], ["Ga", 0.1667, 0.6667, 0.4311], ["Ga", 0.3333, 1.0, 0.4311], ["Ga", 0.1667, 0.1667, 0.4311], ["Ga", 0.3333, 0.5, 0.4311], ["Ga", 0.5, 0.8333, 0.4311], ["Ga", 0.5, 0.3333, 0.4311], ["Ga", 0.6667, 0.6667, 0.4311], ["Ga", 0.8333, 1.0, 0.4311], ["Ga", 0.6667, 0.1667, 0.4311], ["Ga", 0.8333, 0.5, 0.4311], ["Ga", 0.0, 0.8333, 0.4311], ["Ga", 1.0, 0.3333, 0.4311], ["N", 0.0, 0.5, 0.4175], ["N", 0.1667, 0.8333, 0.4175], ["N", 0.0, 0.0, 0.4175], ["N", 0.1667, 0.3333, 0.4175], ["N", 0.3333, 0.6667, 0.4175], ["N", 0.3333, 0.1667, 0.4175], ["N", 0.5, 0.5, 0.4175], ["N", 0.6667, 0.8333, 0.4175], ["N", 0.5, 0.0, 0.4175], ["N", 0.6667, 0.3333, 0.4175], ["N", 0.8333, 0.6667, 0.4175], ["N", 0.8333, 0.1667, 0.4175], ["Ga", 0.0, 0.5, 0.3759], ["Ga", 0.1667, 0.8333, 0.3759], ["Ga", 0.0, 0.0, 0.3759], ["Ga", 0.1667, 0.3333, 0.3759], ["Ga", 0.3333, 0.6667, 0.3759], ["Ga", 0.3333, 0.1667, 0.3759], ["Ga", 0.5, 0.5, 0.3759], ["Ga", 0.6667, 0.8333, 0.3759], ["Ga", 0.5, 0.0, 0.3759], ["Ga", 0.6667, 0.3333, 0.3759], ["Ga", 0.8333, 0.6667, 0.3759], ["Ga", 0.8333, 0.1667, 0.3759], ["N", 0.1667, 0.6667, 0.3623], ["N", 0.3333, 1.0, 0.3623], ["N", 0.1667, 0.1667, 0.3623], ["N", 0.3333, 0.5, 0.3623], ["N", 0.5, 0.8333, 0.3623], ["N", 0.5, 0.3333, 0.3623], ["N", 0.6667, 0.6667, 0.3623], ["N", 0.8333, 1.0, 0.3623], ["N", 0.6667, 0.1667, 0.3623], ["N", 0.8333, 0.5, 0.3623], ["N", 0.0, 0.8333, 0.3623], ["N", 1.0, 0.3333, 0.3623], ["H", 0.3333, 1.0, 0.3406], ["H", 0.1667, 0.1667, 0.3406], ["H", 0.3333, 0.5, 0.3406], ["H", 0.5, 0.8333, 0.3406], ["H", 0.6667, 0.6667, 0.3406], ["H", 0.6667, 0.1667, 0.3406], ["H", 0.8333, 0.5, 0.3406], ["H", 0.0, 0.8333, 0.3406], ["H", 1.0, 0.3333, 0.3406], ["Ga", 0.9971, 0.5025, 0.0002], ["Ga", 0.1708, 0.8296, 0.9983], ["Ga", 0.9827, 0.9832, 0.0005], ["Ga", 0.1624, 0.3285, 0.0058], ["Ga", 0.3224, 0.6586, 0.9994], ["Ga", 0.3256, 0.163, 0.0014], ["Ga", 0.499, 0.4945, 0.0017], ["Ga", 0.661, 0.8303, 0.9991], ["Ga", 0.5025, 0.001, 0.0016], ["Ga", 0.669, 0.3307, 0.0009], ["Ga", 0.8387, 0.6832, 0.0009], ["Ga", 0.8337, 0.1602, 0.0002], ["N", 0.1624, 0.6625, 0.0156], ["N", 0.3337, 0.0002, 0.0133], ["N", 0.1524, 0.1564, 0.014], ["N", 0.3322, 0.4952, 0.0134], ["N", 0.4925, 0.8269, 0.0121], ["N", 0.4989, 0.3278, 0.0136], ["N", 0.6632, 0.6643, 0.0135], ["N", 0.8247, 0.9921, 0.0151], ["N", 0.6715, 0.1658, 0.0145], ["N", 0.8299, 0.5054, 0.012], ["N", 0.0108, 0.8345, 0.015], ["N", 0.9969, 0.3343, 0.013], ["Ga", 0.1662, 0.6668, 0.0558], ["Ga", 0.3325, 0.999, 0.0551], ["Ga", 0.1644, 0.1638, 0.0561], ["Ga", 0.3343, 0.5011, 0.0559], ["Ga", 0.4992, 0.8322, 0.0548], ["Ga", 0.5001, 0.3324, 0.0555], ["Ga", 0.6669, 0.6671, 0.0553], ["Ga", 0.8325, 0.9989, 0.0558], ["Ga", 0.6675, 0.1663, 0.0558], ["Ga", 0.8333, 0.5014, 0.0549], ["Ga", 0.0025, 0.8336, 0.0559], ["Ga", 0.9983, 0.3339, 0.0557], ["N", 0.0, 0.5, 0.0689], ["N", 0.1667, 0.8333, 0.0689], ["N", 0.0, 0.0, 0.0689], ["N", 0.1667, 0.3333, 0.0689], ["N", 0.3333, 0.6667, 0.0689], ["N", 0.3333, 0.1667, 0.0689], ["N", 0.5, 0.5, 0.0689], ["N", 0.6667, 0.8333, 0.0689], ["N", 0.5, 0.0, 0.0689], ["N", 0.6667, 0.3333, 0.0689], ["N", 0.8333, 0.6667, 0.0689], ["N", 0.8333, 0.1667, 0.0689], ["Ga", 0.0, 0.5, 0.1105], ["Ga", 0.1667, 0.8333, 0.1105], ["Ga", 0.0, 0.0, 0.1105], ["Ga", 0.1667, 0.3333, 0.1105], ["Ga", 0.3333, 0.6667, 0.1105], ["Ga", 0.3333, 0.1667, 0.1105], ["Ga", 0.5, 0.5, 0.1105], ["Ga", 0.6667, 0.8333, 0.1105], ["Ga", 0.5, 0.0, 0.1105], ["Ga", 0.6667, 0.3333, 0.1105], ["Ga", 0.8333, 0.6667, 0.1105], ["Ga", 0.8333, 0.1667, 0.1105], ["N", 0.1667, 0.6667, 0.1241], ["N", 0.3333, 1.0, 0.1241], ["N", 0.1667, 0.1667, 0.1241], ["N", 0.3333, 0.5, 0.1241], ["N", 0.5, 0.8333, 0.1241], ["N", 0.5, 0.3333, 0.1241], ["N", 0.6667, 0.6667, 0.1241], ["N", 0.8333, 1.0, 0.1241], ["N", 0.6667, 0.1667, 0.1241], ["N", 0.8333, 0.5, 0.1241], ["N", 0.0, 0.8333, 0.1241], ["N", 1.0, 0.3333, 0.1241], ["Ga", 0.1667, 0.6667, 0.1658], ["Ga", 0.3333, 1.0, 0.1658], ["Ga", 0.1667, 0.1667, 0.1658], ["Ga", 0.3333, 0.5, 0.1658], ["Ga", 0.5, 0.8333, 0.1658], ["Ga", 0.5, 0.3333, 0.1658], ["Ga", 0.6667, 0.6667, 0.1658], ["Ga", 0.8333, 1.0, 0.1658], ["Ga", 0.6667, 0.1667, 0.1658], ["Ga", 0.8333, 0.5, 0.1658], ["Ga", 0.0, 0.8333, 0.1658], ["Ga", 1.0, 0.3333, 0.1658], ["N", 0.0, 0.5, 0.1794], ["N", 0.1667, 0.8333, 0.1794], ["N", 0.0, 0.0, 0.1794], ["N", 0.1667, 0.3333, 0.1794], ["N", 0.3333, 0.6667, 0.1794], ["N", 0.3333, 0.1667, 0.1794], ["N", 0.5, 0.5, 0.1794], ["N", 0.6667, 0.8333, 0.1794], ["N", 0.5, 0.0, 0.1794], ["N", 0.6667, 0.3333, 0.1794], ["N", 0.8333, 0.6667, 0.1794], ["N", 0.8333, 0.1667, 0.1794], ["Ga", 0.0, 0.5, 0.221], ["Ga", 0.1667, 0.8333, 0.221], ["Ga", 0.0, 0.0, 0.221], ["Ga", 0.1667, 0.3333, 0.221], ["Ga", 0.3333, 0.6667, 0.221], ["Ga", 0.3333, 0.1667, 0.221], ["Ga", 0.5, 0.5, 0.221], ["Ga", 0.6667, 0.8333, 0.221], ["Ga", 0.5, 0.0, 0.221], ["Ga", 0.6667, 0.3333, 0.221], ["Ga", 0.8333, 0.6667, 0.221], ["Ga", 0.8333, 0.1667, 0.221], ["N", 0.1667, 0.6667, 0.2346], ["N", 0.3333, 1.0, 0.2346], ["N", 0.1667, 0.1667, 0.2346], ["N", 0.3333, 0.5, 0.2346], ["N", 0.5, 0.8333, 0.2346], ["N", 0.5, 0.3333, 0.2346], ["N", 0.6667, 0.6667, 0.2346], ["N", 0.8333, 1.0, 0.2346], ["N", 0.6667, 0.1667, 0.2346], ["N", 0.8333, 0.5, 0.2346], ["N", 0.0, 0.8333, 0.2346], ["N", 1.0, 0.3333, 0.2346], ["H", 0.3333, 1.0, 0.2563], ["H", 0.1667, 0.1667, 0.2563], ["H", 0.3333, 0.5, 0.2563], ["H", 0.5, 0.8333, 0.2563], ["H", 0.6667, 0.6667, 0.2563], ["H", 0.6667, 0.1667, 0.2563], ["H", 0.8333, 0.5, 0.2563], ["H", 0.0, 0.8333, 0.2563], ["H", 1.0, 0.3333, 0.2563], ["O", 0.2529, 0.9767, 0.7666], ["B", 0.6146, 0.7796, 0.7809], ["B", 0.0962, 0.6906, 0.8457], ["O", 0.2851, 0.1858, 0.9651], ["B", 0.6732, 0.3831, 0.8732], ["B", 0.5588, 0.1748, 0.9531], ["B", 0.297, 0.0788, 0.6993], ["N", 0.6936, 0.1754, 0.6791], ["N", 0.816, 0.8089, 0.9211], ["O", 0.0379, 0.6333, 0.6899], ["N", 0.9125, 0.2611, 0.9201], ["O", 0.2439, 0.5981, 0.9636], ["B", 0.6231, 0.7094, 0.6469], ["O", 0.098, 0.2041, 0.7073], ["O", 0.4726, 0.8103, 0.6708], ["O", 0.8844, 0.6674, 0.6347], ["B", 0.5177, 0.7363, 0.6883], ["N", 0.7004, 0.2887, 0.8902], ["B", 0.4587, 0.4142, 0.8667], ["O", 0.2022, 0.5146, 0.7272], ["O", 0.6276, 0.4457, 0.7324], ["B", 0.612, 0.5181, 0.9474], ["B", 0.5408, 0.814, 0.732], ["B", 0.1088, 0.4345, 0.653], ["O", 0.5538, 0.8278, 0.7616], ["N", 0.7313, 0.5548, 0.9349], ["B", 0.7223, 0.2606, 0.7045], ["B", 0.9713, 0.2469, 0.6494], ["B", 0.9527, 0.1865, 0.9402], ["Sc", 0.8387, 0.5749, 0.8236], ["O", 0.0495, 0.5764, 0.826], ["N", 0.7116, 0.3232, 0.6384], ["O", 0.6878, 0.0372, 0.8319], ["O", 0.2147, 0.5108, 0.8403], ["O", 0.077, 0.4168, 0.7979], ["O", 0.3516, 0.4483, 0.8114], ["B", 0.5665, 0.4769, 0.662], ["O", 0.8969, 0.8102, 0.6731], ["O", 0.6665, 0.8283, 0.9596], ["Sc", 0.6546, 0.3094, 0.7688], ["O", 0.6299, 0.9339, 0.7175], ["N", 0.6908, 0.5449, 0.6807], ["B", 0.0556, 0.7074, 0.7138], ["Sc", 0.8604, 0.4485, 0.922], ["N", 0.5237, 0.3424, 0.8699], ["N", 0.0616, 0.5248, 0.6359], ["O", 0.8201, 0.4014, 0.703], ["N", 0.1749, 0.3814, 0.9057], ["O", 0.3995, 0.0546, 0.6931], ["B", 0.7498, 0.2286, 0.6508], ["Sc", 0.0, 0.4468, 0.7275], ["O", 0.2395, 0.5494, 0.663], ["O", 0.88, 0.0475, 0.6901], ["B", 0.9605, 0.1697, 0.706], ["B", 0.201, 0.0242, 0.6498], ["B", 0.8504, 0.8898, 0.8945], ["O", 0.0658, 0.1685, 0.9339], ["Sc", 0.7539, 0.1381, 0.8895], ["Sc", 0.469, 0.1525, 0.8913], ["O", 0.9455, 0.6735, 0.9125], ["Sc", 0.4256, 0.3684, 0.7397], ["N", 0.8345, 0.1694, 0.6376], ["Sc", 0.0962, 0.8232, 0.8875], ["B", 0.3441, 0.2015, 0.9394], ["B", 0.9341, 0.3407, 0.7915], ["B", 0.1147, 0.4992, 0.821], ["N", 0.5177, 0.9943, 0.6379], ["B", 0.7818, 0.8289, 0.9502], ["O", 0.5298, 0.0413, 0.9622], ["O", 0.5016, 0.4843, 0.9614], ["N", 0.5601, 0.5646, 0.6391], ["O", 0.6713, 0.8296, 0.6315], ["B", 0.3283, 0.1001, 0.7544], ["O", 0.0069, 0.5401, 0.9602], ["O", 0.5437, 0.9961, 0.8958], ["N", 0.0959, 0.8967, 0.6368], ["O", 0.042, 0.4942, 0.8999], ["Sc", 0.0593, 0.8245, 0.7597], ["O", 0.0349, 0.6444, 0.7405], ["N", 0.8063, 0.7771, 0.832], ["Sc", 0.0151, 0.9763, 0.7048], ["O", 0.3739, 0.7676, 0.9107], ["O", 0.5279, 0.6846, 0.802], ["O", 0.436, 0.22, 0.7657], ["N", 0.6443, 0.7457, 0.6776], ["O", 0.3204, 0.1149, 0.6344], ["O", 0.4924, 0.7842, 0.8686], ["O", 0.9138, 0.7359, 0.7907], ["B", 0.4407, 0.5463, 0.7925], ["O", 0.855, 0.2561, 0.8138], ["B", 0.4273, 0.855, 0.6468], ["O", 0.6536, 0.2079, 0.7298], ["O", 0.295, 0.2455, 0.9166], ["O", 0.8696, 0.0712, 0.7689], ["B", 0.9613, 0.7942, 0.6487], ["O", 0.7762, 0.5017, 0.8622], ["O", 0.9949, 0.3414, 0.6725], ["O", 0.77, 0.6905, 0.717], ["N", 0.4532, 0.6905, 0.7161], ["O", 0.2838, 0.9721, 0.8986], ["O", 0.9037, 0.2266, 0.7228], ["N", 0.2998, 0.7582, 0.632], ["B", 0.8684, 0.9516, 0.7655], ["Sc", 0.5058, 0.1637, 0.6595], ["B", 0.1799, 0.2667, 0.9181], ["N", 0.1968, 0.7948, 0.9598], ["O", 0.8789, 0.8337, 0.971], ["B", 0.329, 0.5482, 0.7181], ["N", 0.388, 0.4816, 0.8635], ["O", 0.7039, 0.4367, 0.7992], ["O", 0.4446, 0.5106, 0.7657], ["O", 0.9661, 0.9408, 0.749], ["B", 0.1517, 0.6464, 0.9592], ["N", 0.0248, 0.7651, 0.8445], ["O", 0.6479, 0.1244, 0.7867], ["Sc", 0.2486, 0.2947, 0.6761], ["B", 0.2038, 0.6274, 0.6446], ["O", 0.0896, 0.8446, 0.7153], ["O", 0.462, 0.3413, 0.6664], ["N", 0.1168, 0.3044, 0.6393], ["Sc", 0.2638, 0.5841, 0.8855], ["Sc", 0.6722, 0.8615, 0.8464], ["Sc", 0.7258, 0.0893, 0.7479], ["N", 0.9531, 0.8874, 0.8768], ["B", 0.4743, 0.8505, 0.8911], ["B", 0.8267, 0.7796, 0.8018], ["B", 0.9294, 0.8162, 0.8505], ["B", 0.7252, 0.1346, 0.8104], ["Sc", 0.6881, 0.9837, 0.6694], ["O", 0.7766, 0.9559, 0.8847], ["O", 0.289, 0.1316, 0.7267], ["Sc", 0.8756, 0.5061, 0.6642], ["O", 0.3555, 0.4429, 0.7073], ["O", 0.8834, 0.3571, 0.7666], ["N", 0.7595, 0.8289, 0.7817], ["Sc", 0.3562, 0.9203, 0.9337], ["N", 0.197, 0.0752, 0.6782], ["O", 0.1904, 0.7129, 0.8663], ["O", 0.8874, 0.1316, 0.9651], ["B", 0.7515, 0.7043, 0.6865], ["B", 0.6936, 0.5462, 0.7126], ["B", 0.0443, 0.3752, 0.9083], ["O", 0.6758, 0.2952, 0.9617], ["B", 0.3215, 0.4756, 0.8377], ["B", 0.8361, 0.6862, 0.922], ["N", 0.4551, 0.1702, 0.9342]]}, "structure_after_r2scan": {"lattice_angstrom": [[9.567, 5.524, 0.0], [-9.567, 5.524, 0.0], [0.0, 0.0, 47.006]], "sites_fractional": [["Ga", 0.0024, 0.5006, 0.5961], ["Ga", 0.1816, 0.8286, 0.597], ["Ga", 0.0075, 0.9931, 0.5982], ["Ga", 0.1577, 0.3295, 0.5993], ["Ga", 0.3313, 0.6761, 0.5947], ["Ga", 0.3295, 0.1619, 0.5959], ["Ga", 0.5057, 0.5088, 0.6005], ["Ga", 0.669, 0.8352, 0.5935], ["Ga", 0.5053, 0.0056, 0.5976], ["Ga", 0.6745, 0.3354, 0.5989], ["Ga", 0.8412, 0.6709, 0.5957], ["Ga", 0.832, 0.1658, 0.5975], ["N", 0.1641, 0.6622, 0.5799], ["N", 0.3367, 0.0, 0.5826], ["N", 0.1656, 0.1679, 0.584], ["N", 0.3319, 0.5019, 0.5865], ["N", 0.5015, 0.8366, 0.5822], ["N", 0.5011, 0.3358, 0.5865], ["N", 0.6716, 0.6676, 0.5828], ["N", 0.8415, 0.0017, 0.5841], ["N", 0.669, 0.1682, 0.5827], ["N", 0.8353, 0.5019, 0.5834], ["N", 0.0117, 0.8314, 0.5827], ["N", 0.9972, 0.3316, 0.5828], ["Ga", 0.1656, 0.6662, 0.54], ["Ga", 0.3336, 0.9993, 0.5415], ["Ga", 0.1659, 0.167, 0.5422], ["Ga", 0.3328, 0.4997, 0.5431], ["Ga", 0.4997, 0.8343, 0.5411], ["Ga", 0.5009, 0.3343, 0.5432], ["Ga", 0.6671, 0.6659, 0.5415], ["Ga", 0.8358, 0.0016, 0.5421], ["Ga", 0.6669, 0.1669, 0.5418], ["Ga", 0.8336, 0.5, 0.5419], ["Ga", 0.0019, 0.8331, 0.5416], ["Ga", 0.9997, 0.3332, 0.5418], ["N", 0.0, 0.5, 0.528], ["N", 0.1667, 0.8333, 0.528], ["N", 0.0, 0.0, 0.528], ["N", 0.1667, 0.3333, 0.528], ["N", 0.3333, 0.6667, 0.528], ["N", 0.3333, 0.1667, 0.528], ["N", 0.5, 0.5, 0.528], ["N", 0.6667, 0.8333, 0.528], ["N", 0.5, 0.0, 0.528], ["N", 0.6667, 0.3333, 0.528], ["N", 0.8333, 0.6667, 0.528], ["N", 0.8333, 0.1667, 0.528], ["Ga", 0.0, 0.5, 0.4864], ["Ga", 0.1667, 0.8333, 0.4864], ["Ga", 0.0, 0.0, 0.4864], ["Ga", 0.1667, 0.3333, 0.4864], ["Ga", 0.3333, 0.6667, 0.4864], ["Ga", 0.3333, 0.1667, 0.4864], ["Ga", 0.5, 0.5, 0.4864], ["Ga", 0.6667, 0.8333, 0.4864], ["Ga", 0.5, 0.0, 0.4864], ["Ga", 0.6667, 0.3333, 0.4864], ["Ga", 0.8333, 0.6667, 0.4864], ["Ga", 0.8333, 0.1667, 0.4864], ["N", 0.1667, 0.6667, 0.4728], ["N", 0.3333, 1.0, 0.4728], ["N", 0.1667, 0.1667, 0.4728], ["N", 0.3333, 0.5, 0.4728], ["N", 0.5, 0.8333, 0.4728], ["N", 0.5, 0.3333, 0.4728], ["N", 0.6667, 0.6667, 0.4728], ["N", 0.8333, 1.0, 0.4728], ["N", 0.6667, 0.1667, 0.4728], ["N", 0.8333, 0.5, 0.4728], ["N", 0.0, 0.8333, 0.4728], ["N", 1.0, 0.3333, 0.4728], ["Ga", 0.1667, 0.6667, 0.4311], ["Ga", 0.3333, 1.0, 0.4311], ["Ga", 0.1667, 0.1667, 0.4311], ["Ga", 0.3333, 0.5, 0.4311], ["Ga", 0.5, 0.8333, 0.4311], ["Ga", 0.5, 0.3333, 0.4311], ["Ga", 0.6667, 0.6667, 0.4311], ["Ga", 0.8333, 1.0, 0.4311], ["Ga", 0.6667, 0.1667, 0.4311], ["Ga", 0.8333, 0.5, 0.4311], ["Ga", 0.0, 0.8333, 0.4311], ["Ga", 1.0, 0.3333, 0.4311], ["N", 0.0, 0.5, 0.4175], ["N", 0.1667, 0.8333, 0.4175], ["N", 0.0, 0.0, 0.4175], ["N", 0.1667, 0.3333, 0.4175], ["N", 0.3333, 0.6667, 0.4175], ["N", 0.3333, 0.1667, 0.4175], ["N", 0.5, 0.5, 0.4175], ["N", 0.6667, 0.8333, 0.4175], ["N", 0.5, 0.0, 0.4175], ["N", 0.6667, 0.3333, 0.4175], ["N", 0.8333, 0.6667, 0.4175], ["N", 0.8333, 0.1667, 0.4175], ["Ga", 0.0, 0.5, 0.3759], ["Ga", 0.1667, 0.8333, 0.3759], ["Ga", 0.0, 0.0, 0.3759], ["Ga", 0.1667, 0.3333, 0.3759], ["Ga", 0.3333, 0.6667, 0.3759], ["Ga", 0.3333, 0.1667, 0.3759], ["Ga", 0.5, 0.5, 0.3759], ["Ga", 0.6667, 0.8333, 0.3759], ["Ga", 0.5, 0.0, 0.3759], ["Ga", 0.6667, 0.3333, 0.3759], ["Ga", 0.8333, 0.6667, 0.3759], ["Ga", 0.8333, 0.1667, 0.3759], ["N", 0.1667, 0.6667, 0.3623], ["N", 0.3333, 1.0, 0.3623], ["N", 0.1667, 0.1667, 0.3623], ["N", 0.3333, 0.5, 0.3623], ["N", 0.5, 0.8333, 0.3623], ["N", 0.5, 0.3333, 0.3623], ["N", 0.6667, 0.6667, 0.3623], ["N", 0.8333, 1.0, 0.3623], ["N", 0.6667, 0.1667, 0.3623], ["N", 0.8333, 0.5, 0.3623], ["N", 0.0, 0.8333, 0.3623], ["N", 1.0, 0.3333, 0.3623], ["H", 0.3333, 1.0, 0.3406], ["H", 0.1667, 0.1667, 0.3406], ["H", 0.3333, 0.5, 0.3406], ["H", 0.5, 0.8333, 0.3406], ["H", 0.6667, 0.6667, 0.3406], ["H", 0.6667, 0.1667, 0.3406], ["H", 0.8333, 0.5, 0.3406], ["H", 0.0, 0.8333, 0.3406], ["H", 1.0, 0.3333, 0.3406], ["Ga", 0.9973, 0.5046, 0.9988], ["Ga", 0.1722, 0.8314, 0.9984], ["Ga", 0.9861, 0.9833, 0.0003], ["Ga", 0.1577, 0.3274, 0.9987], ["Ga", 0.3231, 0.6599, 0.9993], ["Ga", 0.3235, 0.1599, 0.0012], ["Ga", 0.4997, 0.496, 0.0013], ["Ga", 0.6623, 0.8331, 0.9987], ["Ga", 0.5009, 0.0044, 0.0008], ["Ga", 0.6681, 0.3321, 0.001], ["Ga", 0.8387, 0.6841, 0.0002], ["Ga", 0.8321, 0.1631, 1.0], ["N", 0.1625, 0.6631, 0.0156], ["N", 0.3331, 0.9997, 0.0143], ["N", 0.1534, 0.1606, 0.0127], ["N", 0.3293, 0.4924, 0.012], ["N", 0.4939, 0.8305, 0.0118], ["N", 0.4958, 0.3273, 0.0136], ["N", 0.6633, 0.6662, 0.0135], ["N", 0.8283, 0.9961, 0.0143], ["N", 0.67, 0.1666, 0.0148], ["N", 0.8305, 0.5069, 0.0121], ["N", 0.0099, 0.8345, 0.0151], ["N", 0.9976, 0.3359, 0.0121], ["Ga", 0.1659, 0.6668, 0.0555], ["Ga", 0.3325, 0.9989, 0.0552], ["Ga", 0.1641, 0.1658, 0.0549], ["Ga", 0.3323, 0.4991, 0.0546], ["Ga", 0.499, 0.8329, 0.0543], ["Ga", 0.4994, 0.3321, 0.0553], ["Ga", 0.6668, 0.6672, 0.0551], ["Ga", 0.8328, 0.9996, 0.0553], ["Ga", 0.6672, 0.1662, 0.0556], ["Ga", 0.8338, 0.5018, 0.0545], ["Ga", 0.0024, 0.8335, 0.0558], ["Ga", 0.0, 0.3344, 0.0545], ["N", 0.0, 0.5, 0.0689], ["N", 0.1667, 0.8333, 0.0689], ["N", 0.0, 0.0, 0.0689], ["N", 0.1667, 0.3333, 0.0689], ["N", 0.3333, 0.6667, 0.0689], ["N", 0.3333, 0.1667, 0.0689], ["N", 0.5, 0.5, 0.0689], ["N", 0.6667, 0.8333, 0.0689], ["N", 0.5, 0.0, 0.0689], ["N", 0.6667, 0.3333, 0.0689], ["N", 0.8333, 0.6667, 0.0689], ["N", 0.8333, 0.1667, 0.0689], ["Ga", 0.0, 0.5, 0.1105], ["Ga", 0.1667, 0.8333, 0.1105], ["Ga", 0.0, 0.0, 0.1105], ["Ga", 0.1667, 0.3333, 0.1105], ["Ga", 0.3333, 0.6667, 0.1105], ["Ga", 0.3333, 0.1667, 0.1105], ["Ga", 0.5, 0.5, 0.1105], ["Ga", 0.6667, 0.8333, 0.1105], ["Ga", 0.5, 0.0, 0.1105], ["Ga", 0.6667, 0.3333, 0.1105], ["Ga", 0.8333, 0.6667, 0.1105], ["Ga", 0.8333, 0.1667, 0.1105], ["N", 0.1667, 0.6667, 0.1241], ["N", 0.3333, 1.0, 0.1241], ["N", 0.1667, 0.1667, 0.1241], ["N", 0.3333, 0.5, 0.1241], ["N", 0.5, 0.8333, 0.1241], ["N", 0.5, 0.3333, 0.1241], ["N", 0.6667, 0.6667, 0.1241], ["N", 0.8333, 1.0, 0.1241], ["N", 0.6667, 0.1667, 0.1241], ["N", 0.8333, 0.5, 0.1241], ["N", 0.0, 0.8333, 0.1241], ["N", 1.0, 0.3333, 0.1241], ["Ga", 0.1667, 0.6667, 0.1658], ["Ga", 0.3333, 1.0, 0.1658], ["Ga", 0.1667, 0.1667, 0.1658], ["Ga", 0.3333, 0.5, 0.1658], ["Ga", 0.5, 0.8333, 0.1658], ["Ga", 0.5, 0.3333, 0.1658], ["Ga", 0.6667, 0.6667, 0.1658], ["Ga", 0.8333, 1.0, 0.1658], ["Ga", 0.6667, 0.1667, 0.1658], ["Ga", 0.8333, 0.5, 0.1658], ["Ga", 0.0, 0.8333, 0.1658], ["Ga", 1.0, 0.3333, 0.1658], ["N", 0.0, 0.5, 0.1794], ["N", 0.1667, 0.8333, 0.1794], ["N", 0.0, 0.0, 0.1794], ["N", 0.1667, 0.3333, 0.1794], ["N", 0.3333, 0.6667, 0.1794], ["N", 0.3333, 0.1667, 0.1794], ["N", 0.5, 0.5, 0.1794], ["N", 0.6667, 0.8333, 0.1794], ["N", 0.5, 0.0, 0.1794], ["N", 0.6667, 0.3333, 0.1794], ["N", 0.8333, 0.6667, 0.1794], ["N", 0.8333, 0.1667, 0.1794], ["Ga", 0.0, 0.5, 0.221], ["Ga", 0.1667, 0.8333, 0.221], ["Ga", 0.0, 0.0, 0.221], ["Ga", 0.1667, 0.3333, 0.221], ["Ga", 0.3333, 0.6667, 0.221], ["Ga", 0.3333, 0.1667, 0.221], ["Ga", 0.5, 0.5, 0.221], ["Ga", 0.6667, 0.8333, 0.221], ["Ga", 0.5, 0.0, 0.221], ["Ga", 0.6667, 0.3333, 0.221], ["Ga", 0.8333, 0.6667, 0.221], ["Ga", 0.8333, 0.1667, 0.221], ["N", 0.1667, 0.6667, 0.2346], ["N", 0.3333, 1.0, 0.2346], ["N", 0.1667, 0.1667, 0.2346], ["N", 0.3333, 0.5, 0.2346], ["N", 0.5, 0.8333, 0.2346], ["N", 0.5, 0.3333, 0.2346], ["N", 0.6667, 0.6667, 0.2346], ["N", 0.8333, 1.0, 0.2346], ["N", 0.6667, 0.1667, 0.2346], ["N", 0.8333, 0.5, 0.2346], ["N", 0.0, 0.8333, 0.2346], ["N", 1.0, 0.3333, 0.2346], ["H", 0.3333, 1.0, 0.2563], ["H", 0.1667, 0.1667, 0.2563], ["H", 0.3333, 0.5, 0.2563], ["H", 0.5, 0.8333, 0.2563], ["H", 0.6667, 0.6667, 0.2563], ["H", 0.6667, 0.1667, 0.2563], ["H", 0.8333, 0.5, 0.2563], ["H", 0.0, 0.8333, 0.2563], ["H", 1.0, 0.3333, 0.2563], ["O", 0.2383, 0.9867, 0.7663], ["B", 0.6033, 0.7974, 0.7818], ["B", 0.0944, 0.712, 0.8446], ["O", 0.2693, 0.1267, 0.9639], ["B", 0.6683, 0.395, 0.8723], ["B", 0.5556, 0.1923, 0.9523], ["B", 0.2822, 0.0913, 0.6998], ["N", 0.6786, 0.1861, 0.6798], ["N", 0.8185, 0.8219, 0.9206], ["O", 0.0207, 0.6585, 0.6872], ["N", 0.9192, 0.2763, 0.9171], ["O", 0.2488, 0.6051, 0.9637], ["B", 0.6008, 0.7127, 0.6478], ["O", 0.0764, 0.2126, 0.7099], ["O", 0.4441, 0.8167, 0.6706], ["O", 0.8695, 0.6955, 0.6358], ["B", 0.4873, 0.7434, 0.6887], ["N", 0.6962, 0.2946, 0.8863], ["B", 0.4568, 0.4318, 0.8665], ["O", 0.1818, 0.5219, 0.7295], ["O", 0.6094, 0.4516, 0.7341], ["B", 0.6196, 0.5203, 0.9459], ["B", 0.5201, 0.8264, 0.7324], ["B", 0.095, 0.4436, 0.653], ["O", 0.5446, 0.8456, 0.762], ["N", 0.7377, 0.5661, 0.9322], ["B", 0.7102, 0.2727, 0.7049], ["B", 0.9602, 0.2549, 0.6503], ["B", 0.9488, 0.2275, 0.9434], ["Sc", 0.8321, 0.59, 0.8252], ["O", 0.0441, 0.5925, 0.8261], ["N", 0.6975, 0.3314, 0.6389], ["O", 0.6829, 0.0532, 0.8335], ["O", 0.213, 0.5302, 0.8399], ["O", 0.068, 0.4295, 0.7987], ["O", 0.3468, 0.4635, 0.8113], ["B", 0.546, 0.4816, 0.6633], ["O", 0.8627, 0.8191, 0.6761], ["O", 0.6664, 0.8339, 0.9595], ["Sc", 0.6418, 0.3241, 0.7706], ["O", 0.606, 0.9459, 0.7173], ["N", 0.6682, 0.5517, 0.6824], ["B", 0.0374, 0.7234, 0.7123], ["Sc", 0.8604, 0.47, 0.9116], ["N", 0.5218, 0.3591, 0.8693], ["N", 0.0427, 0.5297, 0.6356], ["O", 0.8087, 0.4145, 0.7026], ["N", 0.1848, 0.4158, 0.9093], ["O", 0.3806, 0.0614, 0.6929], ["B", 0.7373, 0.2381, 0.6516], ["Sc", 0.9806, 0.4557, 0.7295], ["O", 0.2251, 0.5628, 0.6622], ["O", 0.859, 0.0581, 0.692], ["B", 0.939, 0.1795, 0.7079], ["B", 0.1665, 0.0483, 0.6502], ["B", 0.8451, 0.9007, 0.8938], ["O", 0.0889, 0.2576, 0.9502], ["Sc", 0.7508, 0.1447, 0.8878], ["Sc", 0.47, 0.1654, 0.8894], ["O", 0.9535, 0.6943, 0.9103], ["Sc", 0.4094, 0.3806, 0.742], ["N", 0.8229, 0.1785, 0.6385], ["Sc", 0.0978, 0.8476, 0.8854], ["B", 0.3403, 0.2046, 0.9406], ["B", 0.9242, 0.3577, 0.7929], ["B", 0.1094, 0.5156, 0.8213], ["N", 0.5017, 0.0035, 0.6378], ["B", 0.7814, 0.8354, 0.9497], ["O", 0.5138, 0.0561, 0.9623], ["O", 0.5128, 0.4863, 0.9615], ["N", 0.5438, 0.5687, 0.6397], ["O", 0.6533, 0.833, 0.6324], ["B", 0.3145, 0.1121, 0.7549], ["O", 0.0108, 0.5459, 0.9597], ["O", 0.5391, 0.0105, 0.8953], ["N", 0.0322, 0.9543, 0.6373], ["O", 0.0394, 0.5014, 0.8925], ["Sc", 0.044, 0.8344, 0.7596], ["O", 0.0134, 0.6553, 0.7385], ["N", 0.7925, 0.7829, 0.8327], ["Sc", 0.9957, 0.9895, 0.7058], ["O", 0.363, 0.7867, 0.9109], ["O", 0.5157, 0.704, 0.8031], ["O", 0.4202, 0.2314, 0.7673], ["N", 0.6109, 0.746, 0.6786], ["O", 0.2914, 0.1105, 0.6345], ["O", 0.4816, 0.7952, 0.8692], ["O", 0.8957, 0.7424, 0.7906], ["B", 0.4332, 0.5658, 0.7929], ["O", 0.8463, 0.2721, 0.8151], ["B", 0.405, 0.8658, 0.6466], ["O", 0.6422, 0.2241, 0.7307], ["O", 0.2944, 0.2813, 0.9255], ["O", 0.8521, 0.0836, 0.7683], ["B", 0.9216, 0.8243, 0.6496], ["O", 0.7812, 0.5212, 0.8661], ["O", 0.9881, 0.3499, 0.6733], ["O", 0.737, 0.6962, 0.7192], ["N", 0.4269, 0.7043, 0.717], ["O", 0.2795, 0.9975, 0.8989], ["O", 0.8819, 0.2385, 0.7239], ["N", 0.2764, 0.7697, 0.6309], ["B", 0.8543, 0.965, 0.7664], ["Sc", 0.4868, 0.1716, 0.6598], ["B", 0.1949, 0.3215, 0.928], ["N", 0.1977, 0.799, 0.9603], ["O", 0.8771, 0.8363, 0.9708], ["B", 0.3097, 0.5602, 0.7202], ["N", 0.3847, 0.4981, 0.8632], ["O", 0.6918, 0.4472, 0.8021], ["O", 0.4403, 0.536, 0.7659], ["O", 0.9514, 0.952, 0.7502], ["B", 0.154, 0.6512, 0.959], ["N", 0.0209, 0.7847, 0.8427], ["O", 0.637, 0.14, 0.7885], ["Sc", 0.2276, 0.3076, 0.6792], ["B", 0.1836, 0.6362, 0.6439], ["O", 0.0732, 0.8609, 0.7155], ["O", 0.4399, 0.3461, 0.6672], ["N", 0.1057, 0.3138, 0.6395], ["Sc", 0.2653, 0.6052, 0.8846], ["Sc", 0.6581, 0.8678, 0.8455], ["Sc", 0.7021, 0.0959, 0.7486], ["N", 0.95, 0.9059, 0.8757], ["B", 0.4655, 0.8657, 0.8914], ["B", 0.8115, 0.7876, 0.8023], ["B", 0.9226, 0.8316, 0.8499], ["B", 0.7168, 0.1503, 0.8119], ["Sc", 0.6668, 0.9903, 0.6709], ["O", 0.7646, 0.9591, 0.884], ["O", 0.2798, 0.1473, 0.7273], ["Sc", 0.8559, 0.525, 0.6645], ["O", 0.3385, 0.4556, 0.7095], ["O", 0.8724, 0.3791, 0.7687], ["N", 0.7473, 0.8453, 0.7835], ["Sc", 0.3455, 0.9403, 0.9341], ["N", 0.1805, 0.09, 0.6797], ["O", 0.1931, 0.7406, 0.8644], ["O", 0.8463, 0.1487, 0.962], ["B", 0.7208, 0.7102, 0.6886], ["B", 0.6709, 0.5533, 0.7143], ["B", 0.0483, 0.3937, 0.906], ["O", 0.6698, 0.3077, 0.9625], ["B", 0.3175, 0.4922, 0.8376], ["B", 0.8419, 0.7009, 0.9206], ["N", 0.464, 0.2011, 0.9318]]}, "definitions": "The barrier for holes is the channel's valence edge less the insulator's, and that for electrons is the insulator's conduction edge less the channel's. By our own rule, the glass's valence edge passes over one filled level for every 20 anions, which in oxides usually puts it 0.2 to 0.7 eV under the highest, and with nitrogen can put it further. Its conduction edge passes over up to as many empty levels that are spread over fewer than ten atoms.", "run_times": ["r²SCAN and HSE06 on the channel's crystal (4 atoms): 11 s on 16 vCPUs (Intel Xeon).", "melt, quench and vibrations of the glass with PET-MAD, 6 runs (129 atoms): 2,625 to 3,085 s each on 4 vCPUs (AMD EPYC).", "r²SCAN relaxation of the glass in the DFT code, 6 runs (129 atoms): 164 to 560 s each on 16 vCPUs (AMD EPYC, Intel Xeon).", "levels of the glass in the DFT code, once with HSE06 and twice with dielectric-dependent PBE0, 6 runs (129 atoms): 253 to 499 s each on 16 vCPUs (AMD EPYC).", "melt and quench of the insulator on the channel with PET-MAD, 10 runs (314 atoms): 795 to 2,002 s each on 16 vCPUs (AMD EPYC, Intel Xeon).", "r²SCAN relaxation of the stack in the DFT code, 10 runs (404 atoms): 683 to 1,502 s each on 16 vCPUs (AMD EPYC, Intel Xeon)."]}